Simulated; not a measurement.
{"formula": "AgTaF6", "space_group": "P4_2/mcm", "property": "point defect", "of": {"defect": "Ag vacancy"}, "method": {"name": "r²SCAN supercell at one k-point, searched from several starting structures in PBEsol, corrected for its size, and set against HSE06's band edges", "program": "VASP 6.6.1, with our DFT code for the band edges and the permittivity, and pydefect 0.10.1 for the correction"}, "notes": ["Charges from +1 to −1 were calculated, in a supercell of 64 atoms whose images lie 10.0 Å apart. There, at one mean-value k-point, away from Γ, VASP relaxed six defect structures with PBEsol, and then, with r²SCAN, the best at each charge that the defect held. A relaxation stops, often at its first step in the second functional, once it is predicted to gain under 4 meV more in the first or 8 meV in the second, and that gain is counted. One that runs out of steps may have up to 50 meV left. The size correction (after Kumagai and Oba) uses a static permittivity of 9.6 to 13.0 by axis.", "The band edges are HSE06's, by our DFT code, 5.5 eV apart. Aligned by the mean electrostatic potential, HSE06's valence-band top lies 1.08 eV below r²SCAN's, and its conduction-band bottom 0.58 eV above r²SCAN's, whose gap is 3.85 eV with the supercell's settings. These values leave out spin–orbit coupling, which narrows the ground state's gap by 0.13 eV. Unless it is said below, a deep level stays put while those edges move, so its depth changes by that edge's shift.", "The remaining notes are on the crystal's structure and ground state.", "r²SCAN puts Cu's and Ag's filled d levels too high, so such a compound's gap is typically 1 to 2 eV too narrow, and can close.", "With spin–orbit coupling a gap in r²SCAN is usually too narrow, so it needn't be nearer the real one than the gap without."], "caution": "Some of these results are doubtful; see the notes after them.", "values": {"stable_charges": null, "transition_levels": null, "formation_energy_with_fermi_level_at_valence_band_top_eV": null, "formation_energy_with_fermi_level_in_mid_gap_eV": null}, "structure": {"cell": {"a": 5.009, "c": 9.374}, "sites": [["Ag", "2b", 0, 0, 0.25], ["Ta", "2c", 0.5, 0.5, 0], ["F", "4i", 0.2303, 0.2303, 0], ["F", "8o", 0.308, 0.308, 0.3574]], "relaxed_in": "r²SCAN", "starting_structure": "a measured one from the Crystallography Open Database"}, "ground_state": {"method": "r²SCAN", "program": "our DFT code", "energy_above_hull_meV_per_atom": 0, "magnetic_order": "none"}, "notes_on_the_results": {"notes": ["The defect's levels aren't settled, since at a charge of +1 the whole cell rearranged. Started from the same rearrangement, the perfect supercell gains nothing that matters in PBEsol, so the rearrangement is the defect's own, and reaches too far for this cell.", "The study goes on without counting those runs of the defect, so none of the numbers below is settled. That leaves no calculated state at a charge of +1, though one there may be stable. It may lie far lower, so any formation energy below may be far too high, and any charge beyond those that were calculated is a guess. As the Fermi level rises through the gap, the defect's charge goes from 0 to −1. (0/−1) lies 1.71 eV above the valence-band top and 3.81 eV below the conduction-band bottom: its hole traps itself on a single Ag (one with 4 F neighbours). That comes from the closed shell's own orbital, counted from the band edge, which avoids the self-interaction that spreads such a carrier. This level moves with that edge, so HSE06's shift is no part of its depth.", "At a charge of −1, its 8 nearest F (at first 2.40 to 2.86 Å away) move by up to 0.2 Å outwards. At a charge of 0 the defect has the trapped hole. 85% of its orbital is on one Ag. The Ag's 4 bonds to F, of 2.38 to 2.43 Å, change by between −0.22 and +0.06 Å. The Ag moves 0.48 Å relative to those neighbours.", "Formation energy, not settled: −1.74 eV with the Fermi level in mid-gap (−0.69 eV at the valence-band top and −4.49 eV at the conduction-band bottom), under the conditions of growth that favour the defect most, with a chemical potential, counted from the element at 0 K, of −1.65 eV for Ag, in equilibrium with solid AgTa₂F₁₂ from the Materials Project. Under the conditions that favour it least, it costs 1.65 eV more. Where the energy is below zero, the defect would form until it had moved the Fermi level.", "At a charge of 0 the defect can capture an electron from the conduction-band bottom, which frees 3.81 eV. Its luminescence isn't settled, since its levels aren't, so these numbers are only for information. The atoms then move, by 8.8 amu^½ Å in mass-weighted distance, and give 1.23 eV to phonons, so the emission peaks at 2.57 eV. Of that relaxation, 0.45 eV is the correction for the cell's size, mostly for the ions' polarisation beyond it. The motion and its forces are only those within the cell. By the forces that set off that motion, the phonons' mean energy is 56 meV, and so the Huang–Rhys factor is 22. That makes the band 0.62 eV wide at half its height in the cold, and 0.69 eV at 300 K. The two states' parabolas cross 1.3 eV up, which is the classical barrier to capture without light. Any error in HSE06's gap passes into these energies.", "At a charge of +1 at least one starting structure didn't settle, or rearranged the whole cell, and is left out.", "These further numbers aren't settled. A state at a charge of +1 isn't counted, since the whole cell rearranged. If it is counted, then by r²SCAN's own states, at +1 and −1, without the trapped one, the uncounted state at a charge of +1 misses being stable by 0.99 eV. A carrier in a wide orbital is counted from its band edge there, and moves with it from r²SCAN to HSE06. The energy of so spread a hole depends on the cell. At its one k-point, the perfect crystal's highest filled level lies 0.03 eV below the valence-band top."], "on_the_method": {"known_error": "This sort of defect wasn't checked systematically, but donors' levels deeper than 0.1 eV were 0.4 eV from measured ones on average, and anion vacancies' 0.6 eV; formation energies were 0.5 eV off for Schottky and Frenkel pairs, nearly all in halides, and a like calculation of neutral oxygen vacancies was 0.8 eV off."}}, "run_times": {"this_property": ["Our DFT code, r²SCAN single point (16 atoms, 75 k-points): 6 s on 4 vCPUs (AMD EPYC).", "Our DFT code, HSE06 single point with band energies (16 atoms, 32 k-points, bands at 1 k-point): 28 s on 16 vCPUs (Intel Xeon).", "Our DFT code, r²SCAN single point with band energies (16 atoms, 72 k-points, bands at 4 k-points): 9 s on 4 vCPUs (Intel Xeon).", "Our DFT code, r²SCAN DFPT Γ-point phonons, permittivity and Born charges with their ground state (16 atoms, 75 k-points, further k-points of its own for the field's response): 3.2 min on 4 vCPUs (Intel Xeon Platinum 8259CL).", "pydefect, finite-size charge corrections, 9 runs: 2 to 3 s each on 4 vCPUs (AMD EPYC), summing to 23 s.", "Its runs, timed or not, include those on the perfect crystal, and any on an element, but not those behind its hull of competing phases."]}}